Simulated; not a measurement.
{"formula": "Hf2N2Se", "space_group": "P6_3/mmc", "property": "point defect", "of": {"defect": "Hf vacancy"}, "method": {"name": "HSE06 supercell at one k-point, with the atoms held where r²SCAN left them after a search in PBEsol, and corrected for its size", "program": "VASP 6.6.1, with our DFT code for the band gap and the permittivities, and pydefect 0.10.1 for the correction"}, "notes": ["Charges from +2 to −4 were calculated, in a supercell of 70 atoms whose images lie 9.6 Å apart. There, at one mean-value k-point, away from Γ, VASP relaxed 36 defect structures with PBEsol, and then, with r²SCAN, the best at each charge that the defect held. A relaxation stops, often at its first step in the second functional, once it is predicted to gain under 4 meV more in the first or 8 meV in the second, and that gain is counted. One that runs out of steps may have up to 50 meV left. The size correction (after Kumagai and Oba) uses a static permittivity of 18 to 28 by axis.", "At a charge of −2 or above, the vacancy's holes can bond the anions around it in many ways. So further starting structures brought those anions together, or moved one towards the empty site. The most promising new structures, if any, were also relaxed in r²SCAN, and count where it finds them clearly lower. A still lower one isn't ruled out."], "caution": "Some of these results are doubtful; see the notes after them.", "structure": {"cell": {"a": 3.616, "c": 13.185}, "sites": [["Hf", "4f", "1/3", "2/3", 0.0981], ["N", "4f", "1/3", "2/3", 0.5659], ["Se", "2b", 0, 0, 0.25]], "relaxed_in": "r²SCAN", "starting_structure": "a calculated one from the Open Quantum Materials Database"}, "values": {"host_band_gap_eV": 1.47, "stable_charges": null, "transition_levels": [{"charges": "+2/0", "above_valence_band_eV": null, "below_conduction_band_eV": null}, {"charges": "0/-3", "above_valence_band_eV": null, "below_conduction_band_eV": null}, {"charges": "-3/-4", "above_valence_band_eV": 0.6, "below_conduction_band_eV": 0.87}]}, "ground_state": {"method": "r²SCAN", "program": "our DFT code", "energy_above_hull_meV_per_atom": 0, "magnetic_order": "none"}, "notes_on_the_results": {"notes": ["VASP then ran HSE06 on eight of the defect's structures and on the perfect cell, with the atoms held. Those are the states that were stable in r²SCAN or might become so, and the hybrid hasn't tested any other charge. The valence-band top is the perfect cell's highest level, moved by r²SCAN's step from its k-point to the true top, and the gap of 1.5 eV is HSE06's by our DFT code. These values leave out spin–orbit coupling, which narrows the ground state's gap by 0.04 eV.", "As the Fermi level rises through the gap, the defect's charge seems to go from +2 to 0, then −3, then −4. (+2/0) isn't settled, and came out 0.46 eV above the valence-band top and 1.01 eV below the conduction-band bottom. It takes more than one electron at once (negative U), and there the charge +1 lies 0.43 eV higher. (0/−3) isn't settled: at a charge of −2, a further hole may well be held like the one before it, but this method can't show by how much. Whatever that state's energy, the charges −1 and −3 cross 0.14 eV above the valence-band top and 1.33 eV below the conduction-band bottom. The charge of 0 may not be stable at all, since the state at a charge of −2 may lie lower. (−3/−4) lies 0.60 eV above the valence-band top and 0.87 eV below the conduction-band bottom.", "Counting from the valence-band top, the study from r²SCAN's energies, in the same gap, has (+2/0) at 0.36 eV; (0/−3) unsettled at 0.45 eV; (−3/−4) at 0.62 eV. Not all of that study's levels are settled.", "At a charge of −4, its 4 nearest N (at first 2.13 to 2.16 Å away) move about 0.2 Å outwards. At a charge of −3, with one unpaired electron and 57% of the atoms' spin on one N, its 4 nearest N (at first 2.13 to 2.16 Å away) move about 0.2 Å outwards. At a charge of 0, one Se atom nearby moves 2.0 Å towards the site, and then has 2 N at 1.99 Å. At a charge of +2, one Se atom nearby moves 3.1 Å, into the empty site, and then has 4 N at 1.87 to 2.08 Å.", "These further numbers aren't settled. By HSE06's own states, at +2, +1, 0, −1, −2, −3 and −4, (−2/−3) lies 0.22 eV inside the valence band, and (0/−3) lies 0.55 eV above the valence-band top.", "At a charge of +2 it has in effect become Se on Hf's site beside a vacancy of Se. No barrier to that change was calculated, so a plain vacancy may persist, with other levels. Only the nearest neighbours are listed, so longer bonds may be left out.", "The remaining notes are on the crystal's structure and ground state.", "An estimate puts this formula's other structure higher. It rests on a stored DFT result in VASP's r²SCAN+rVV10, shifted by a fit to the scale of our DFT code's r²SCAN. Only the shift depends on a structure that a learned potential relaxed.", "At its size, the gap in r²SCAN is typically 20 to 40% too narrow, by our tests, and can be under half the real one."], "on_the_method": {"known_error": "This sort of defect wasn't checked systematically, but donors' levels deeper than 0.1 eV were 0.3 eV from measured ones on average, and anion vacancies' 0.5 eV."}}, "run_times": {"this_property": ["Our DFT code, r²SCAN single point (10 atoms, 98 k-points): 5 s on 4 vCPUs (AMD EPYC).", "Our DFT code, HSE06 single point with band energies (10 atoms, 128 k-points, bands at 1 k-point): 47 s on 16 vCPUs (AMD EPYC).", "Our DFT code, r²SCAN single point with band energies (10 atoms, 192 k-points, bands at 4 k-points): 5 s on 4 vCPUs (AMD EPYC).", "Our DFT code, r²SCAN DFPT Γ-point phonons, permittivity and Born charges with their ground state (10 atoms, 128 k-points, further k-points of its own for the field's response): 25 s on 16 vCPUs (AMD EPYC).", "pydefect, finite-size charge corrections, 44 runs: 2 to 4 s each on 4 vCPUs, summing to 2.0 min.", "Its runs, timed or not, include those on the perfect crystal, and the semilocal search for the defect's structures."]}}